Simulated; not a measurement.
{"molecule": "MoH2Cl4", "what": "How tetrachlorodihydridomolybdenum ionises, takes up an electron and breaks into ions, in the gas", "formula": "H2Cl4Mo", "about": "Each species is calculated as one molecule in vacuum, in its lowest form found. Molecules are chosen to fill series, and some have never been made.", "series": ["The ions of MoHₙCl4, in the gas", "The ions of MoH₆₋ₙClₙ, in the gas", "The ions of MoH2Clₙ, in the gas", "Ions by the loss of H from MoH2Clₙ, in the gas", "Ions by the loss of Cl from MoHₙCl4, in the gas", "Ions by the loss of Cl from MoH2Clₙ, in the gas"], "method": {"program": "PySCF 2.15.1, with density fitting. Our own code converges most of its orbitals, by direct minimisation, moves the atoms, and does some of its sums in a faster order.", "structures": "Relaxed in ωB97X-D3(BJ) and def2-TZVP (def2-SVP on C and H past 12 atoms), with core potentials beyond Kr, and with diffuse s and p functions for an anion. Differences of its forces gave the harmonic vibrations. Hirshfeld's charges and spins rest on spherical, spin-restricted Hartree–Fock atoms in their ground configurations, with fractional fillings.", "search": "A neutral's shapes, conformers and spins were searched with the learned potential OrbMol-v2, and then with DFT. Each ion was relaxed in its likely spins, first in def2-SVP, from the neutral's structure, from forms that the potential proposed and, with up to 8 atoms, from stretched and bent ones. It's the lowest form that any start reached, even if its bonds changed. Other isomers weren't searched for, and may lie lower.", "energies": "Differences of single points on those structures, with all electrons and scalar relativity (X2C), in x2c-TZVPPall with diffuse s, p and d functions (on H, x2c-TZVPall with a diffuse s). Each electronic state is the lowest found in ωB97X-D3(BJ), and the other methods start from it. Open shells are unrestricted, and so is a singlet where that was found to lower it. The main method is ωB97M-V, whose VV10 term is added after convergence, and B2GP-PLYP is a double hybrid. Each species has the spin that is lowest in ωB97M-V, unless all three other functionals put another lower. PBE0, and r²SCAN more so, tend to spread a hole or an extra electron too widely, which makes such ions too stable. An anion counts only if it holds its electron, in ωB97M-V and at its own structure, since the energy of one that doesn't depends on the basis.", "CCSD(T)": "On BHandHLYP's determinant of the same state, in x2c-QZVPPall with diffuse s to f functions (on H, x2c-TZVPPall with diffuse s and p). The empty orbitals are cut to the natural ones with fillings over about 10⁻⁴, and MP2 adds the rest. The valence is correlated, with the outer core of groups 1 to 12 and the filled d shell of groups 13 and 14. It isn't extrapolated to a complete basis.", "shared_terms": "Every method's value includes the same spin–orbit shift, from two-component X2C with Boettger's screening, in a split-valence basis, with 30% exact and 70% non-collinear Slater exchange, whose spin part is scaled where a transition metal's spin would otherwise change. In tests that scaling itself lowered a state by up to 0.14 eV (2% of an ionisation energy), and which states had it isn't recorded. The shift can also miss much of a degenerate level's lowering, which matters most in small radicals of heavy metals. Adiabatic values and thresholds are for 0 K, with the same unscaled zero-point energies. Vertical ones have none. An affinity is positive where the anion lies below the neutral.", "neutrals_whose_search_was_refined_in_PBE0-D3(BJ)_in_dft": ["MoHCl4"]}, "checks_against_measurements": ["On 24 measured vertical ionisation energies of transition metals' compounds (d⁰ and d¹⁰ halides and oxides, metallocenes and two carbonyls), ωB97M-V is off by a mean of 0.22 eV (2.3%), which passes the limit of 5% that was set beforehand, as do its trends. It had no case like this one, so this counts as unchecked.", "On 23 measured adiabatic ionisation energies of transition metals' compounds (small oxides, carbonyls, Cp compounds and three monofluorides), ωB97M-V is off by a mean of 0.22 eV (2.9%), which passes the limit of 5% that was set beforehand, as do its trends. It had no case like this one, so this counts as unchecked.", "On 36 measured adiabatic electron affinities of transition metals' compounds (mostly oxides and carbonyls, with only two halides), ωB97M-V is off by a mean of 0.20 eV (9.8%), which passes the limit of 12% that was set beforehand, as do its trends. It had no case like this one, so this counts as unchecked.", "On 14 measured vertical detachment energies (two thirds of them of metal halides' closed-shell anions), ωB97M-V is off by a mean of 0.13 eV (2.7%), but that is too few to judge. It gave no value for 1 more. Its mean signed error is -2.0%, and its largest is 0.22 eV. Its differences between related molecules are 17% off, and 5 of the 5 that are clearly not zero have the right sign. The other methods' mean errors are PBE0-D3(BJ) 11.1% on 14, r²SCAN-D4 15.0% on 14, B2GP-PLYP-D3(BJ) 5.4% on 14, CCSD(T) 1.2% on 14.", "On 16 measured thresholds of dissociative ionisation (of halomethanes, three hydrides and three carbonyls), ωB97M-V is off by a mean of 0.25 eV (2.1%), which passes the limit of 3% that was set beforehand, as do its trends. It had no case like this one, so this counts as unchecked.", "Vertical affinities and the other thresholds have no check of their own."], "check_of_the_search": "120 of these molecules, of up to 25 atoms, were drawn at random and calculated again from other starts, with twice the search. Of 63 main-group ones, 59 kept their ionisation energies and adiabatic affinity within 0.05 eV (about 0.5% of an ionisation energy), and in 1 a value changed by over 0.2 eV or only one search found the ion. Of 57 with a transition metal, 54 kept their ionisation energies and adiabatic affinity within 0.05 eV (about 0.5% of an ionisation energy), and in none a value changed by over 0.2 eV or only one search found the ion.", "check_in_a_second_code": "Psi4 1.11 repeated ωB97M-V's single points for 56 small molecules drawn at random, from its own first guess and with no search for the electronic state. Of 99 adiabatic ionisation energies and affinities, 88 agree within 0.02 eV (about 0.2% of an ionisation energy, or 1% of an affinity), and 9 differ by over 0.1 eV. In 8 of those Psi4's total energies are the higher, as they would be if it stopped in a higher state. The median difference is 0.3 meV. ", "doubts": ["Some of these results are doubtful; see the notes after them."], "ionisation": {"vertical_ionisation_energy": {"eV": {"ωB97M-V": 10.39, "PBE0-D3(BJ)": 10.06, "r²SCAN-D4": 9.8, "B2GP-PLYP-D3(BJ)": 10.05, "CCSD(T)": 10.25}, "agreement": "They agree on its sign, and span 0.59 eV (6% of ωB97M-V's).", "of_which_eV": {"spin–orbit": 0.0}}, "adiabatic_ionisation_energy": {"the_ion_is": "loosely held pieces", "eV": {"ωB97M-V": 7.21, "PBE0-D3(BJ)": 7.19, "r²SCAN-D4": 7.15, "B2GP-PLYP-D3(BJ)": 7.1, "CCSD(T)": 7.27}, "agreement": "They agree on its sign, and span 0.17 eV (2% of ωB97M-V's).", "of_which_eV": {"zero-point": -0.12, "spin–orbit": 0.0}}, "the_ion's_relaxation_from_the_neutral's_structure_in_ωB97M-V_eV": -3.06, "the_orbital_that_is_emptied_in_ωB97M-V": {"percent_on": {"Cl 3p": 60, "Mo 4d": 20, "H 1s": 18}, "rms_radius_Å": 2.2, "without_that_electron_it_is_a": "doublet"}, "notes": ["MoH2Cl4⁺ has 2 stretched or broken Mo–H bonds (3.34, 3.35 Å) and 1 new H–H contact at a bonding distance (0.75 Å). Without the long bonds, its pieces are MoCl4 (Hirshfeld charge +0.98) and H2 (Hirshfeld charge +0.02).", "A spectrum is unlikely to show the adiabatic value, since that form is so unlike the neutral, and a barrier may lie between them."]}, "attachment": {"vertical_electron_affinity": {"eV": {"ωB97M-V": 3.57, "PBE0-D3(BJ)": 3.39, "r²SCAN-D4": 3.16, "B2GP-PLYP-D3(BJ)": 3.23, "CCSD(T)": 3.39}, "agreement": "They agree on its sign, and span 0.41 eV (11% of ωB97M-V's).", "of_which_eV": {"spin–orbit": 0.04}}, "adiabatic_electron_affinity": {"the_ion_is": "rearranged", "eV": {"ωB97M-V": 4.36, "PBE0-D3(BJ)": 3.96, "r²SCAN-D4": 3.62, "B2GP-PLYP-D3(BJ)": 3.79, "CCSD(T)": 4.0}, "agreement": "They agree on its sign, and span 0.74 eV (17% of ωB97M-V's).", "of_which_eV": {"zero-point": 0.03, "spin–orbit": 0.01}}, "anion's_vertical_detachment_energy": {"the_ion_is": "rearranged", "eV": {"ωB97M-V": 3.41, "PBE0-D3(BJ)": 3.1, "r²SCAN-D4": 2.86, "B2GP-PLYP-D3(BJ)": 3.1, "CCSD(T)": 3.23}, "agreement": "They agree on its sign, and span 0.55 eV (16% of ωB97M-V's).", "of_which_eV": {"spin–orbit": 0.01}}, "the_ion's_relaxation_from_the_neutral's_structure_in_ωB97M-V_eV": -0.79, "the_extra_electron's_orbital_in_the_relaxed_anion_in_ωB97M-V": {"percent_on": {"Mo 4d": 70, "Cl 3p": 22, "H 1s": 6}, "rms_radius_Å": 1.6, "without_that_electron_it_is_a": "triplet"}, "notes": ["MoH2Cl4⁻ has 1 new H–H contact at a bonding distance (0.83 Å).", "A spectrum is unlikely to show the adiabatic value, since that form is so unlike the neutral, and a barrier may lie between them.", "In the search's def2-SVP, the lowest form with the neutral's bonds is a doublet 0.2 eV higher, which may not be a minimum."]}, "breaking": {"a_threshold_is": "The least energy that an electron has to bring, for two parts at rest in their lowest forms. An ion can appear later than that, since no barrier or rate of breaking is calculated, and attachment happens only at the molecule's resonances, which aren't calculated either. A negative threshold means that the step gives out energy. To break a bond into neutrals or an ion pair, an electron usually has to excite the molecule first, which can take several eV more than the energy given. Only the breaks that are listed were calculated, and another, such as one within a ligand or the loss of H2 or HX, may need less.", "breaks": [{"parts": [{"species": "MoHCl4", "name": "tetrachlorohydridomolybdenum", "spins": {"MoHCl4": "doublet", "MoHCl4⁺": "triplet", "MoHCl4⁻": "triplet"}, "in_ωB97M-V_eV": {"adiabatic ionisation energy, to MoHCl4⁺ (rearranged)": 8.07, "adiabatic electron affinity": 3.69}, "notes": ["MoHCl4⁺ has 1 stretched or broken Mo–H bond (2.94 Å) and 1 new Cl–H contact at a bonding distance (1.29 Å).", "In the search's def2-SVP, the lowest form with the neutral's bonds is a singlet 0.9 eV higher, which may not be a minimum."]}, {"species": "H", "name": "hydrogen atom", "spins": {"H": "doublet", "H⁺": "singlet", "H⁻": "singlet"}, "in_ωB97M-V_eV": {"adiabatic ionisation energy": 13.45, "adiabatic electron affinity": 0.76}}], "thresholds": [{"bond dissociation energy at 0 K": "MoH2Cl4 → MoHCl4 + H", "eV": {"ωB97M-V": 1.41, "PBE0-D3(BJ)": 1.41, "r²SCAN-D4": 1.53, "B2GP-PLYP-D3(BJ)": 1.53, "CCSD(T)": 1.58}, "agreement": "They agree on its sign, and span 0.17 eV (12% of ωB97M-V's).", "of_which_eV": {"zero-point": -0.24, "spin–orbit": -0.01}}, {"dissociative ionisation": "e⁻ + MoH2Cl4 → MoHCl4⁺ (rearranged) + H + 2 e⁻", "eV": {"ωB97M-V": 9.48, "PBE0-D3(BJ)": 9.54, "r²SCAN-D4": 9.81, "B2GP-PLYP-D3(BJ)": 9.75, "CCSD(T)": 9.81}, "agreement": "They agree on its sign, and span 0.33 eV (3% of ωB97M-V's).", "of_which_eV": {"zero-point": -0.24, "spin–orbit": 0.0}, "dissociation_energy_of_MoH2Cl4⁺_into_these_in_ωB97M-V_eV": 2.27}, {"dissociative ionisation": "e⁻ + MoH2Cl4 → MoHCl4 + H⁺ + 2 e⁻", "eV": {"ωB97M-V": 14.87, "PBE0-D3(BJ)": 15.04, "r²SCAN-D4": 15.14, "B2GP-PLYP-D3(BJ)": 15.11, "CCSD(T)": 15.18}, "agreement": "They agree on its sign, and span 0.31 eV (2% of ωB97M-V's).", "of_which_eV": {"zero-point": -0.24, "spin–orbit": -0.01}, "dissociation_energy_of_MoH2Cl4⁺_into_these_in_ωB97M-V_eV": 7.65}, {"dissociative attachment": "e⁻ + MoH2Cl4 → MoHCl4⁻ + H", "eV": {"ωB97M-V": -2.27, "PBE0-D3(BJ)": -2.03, "r²SCAN-D4": -1.76, "B2GP-PLYP-D3(BJ)": -1.86, "CCSD(T)": -1.96}, "agreement": "They agree on its sign, and span 0.51 eV (22% of ωB97M-V's).", "of_which_eV": {"zero-point": -0.28, "spin–orbit": 0.0}, "dissociation_energy_of_MoH2Cl4⁻_into_these_in_ωB97M-V_eV": 2.09}, {"dissociative attachment": "e⁻ + MoH2Cl4 → MoHCl4 + H⁻", "eV": {"ωB97M-V": 0.65, "PBE0-D3(BJ)": 0.82, "r²SCAN-D4": 0.85, "B2GP-PLYP-D3(BJ)": 1.03, "CCSD(T)": 0.86}, "agreement": "They agree on its sign, and span 0.38 eV (58% of ωB97M-V's).", "of_which_eV": {"zero-point": -0.24, "spin–orbit": -0.01}, "dissociation_energy_of_MoH2Cl4⁻_into_these_in_ωB97M-V_eV": 5.01}, {"ion pair": "e⁻ + MoH2Cl4 → MoHCl4⁺ (rearranged) + H⁻ + e⁻", "eV": {"ωB97M-V": 8.72, "PBE0-D3(BJ)": 8.96, "r²SCAN-D4": 9.13, "B2GP-PLYP-D3(BJ)": 9.24, "CCSD(T)": 9.09}, "agreement": "They agree on its sign, and span 0.52 eV (6% of ωB97M-V's).", "of_which_eV": {"zero-point": -0.24, "spin–orbit": 0.0}}]}, {"parts": [{"species": "MoH2Cl3", "name": "trichlorodihydridomolybdenum", "spins": {"MoH2Cl3": "doublet", "MoH2Cl3⁺": "triplet", "MoH2Cl3⁻": "triplet"}, "in_ωB97M-V_eV": {"adiabatic ionisation energy, to MoH2Cl3⁺ (rearranged)": 8.44, "adiabatic electron affinity": 2.7}, "notes": ["MoH2Cl3⁺ has 1 new H–H contact at a bonding distance (0.80 Å)."]}, {"species": "Cl", "name": "chlorine atom", "spins": {"Cl": "doublet", "Cl⁺": "triplet", "Cl⁻": "singlet"}, "in_ωB97M-V_eV": {"adiabatic ionisation energy": 12.99, "adiabatic electron affinity": 3.59}}], "thresholds": [{"bond dissociation energy at 0 K": "MoH2Cl4 → MoH2Cl3 + Cl", "eV": {"ωB97M-V": 1.72, "PBE0-D3(BJ)": 1.92, "r²SCAN-D4": 2.15, "B2GP-PLYP-D3(BJ)": 2.07, "CCSD(T)": 1.94}, "agreement": "They agree on its sign, and span 0.43 eV (25% of ωB97M-V's).", "of_which_eV": {"zero-point": -0.12, "spin–orbit": -0.04}}, {"dissociative ionisation": "e⁻ + MoH2Cl4 → MoH2Cl3⁺ (rearranged) + Cl + 2 e⁻", "eV": {"ωB97M-V": 10.16, "PBE0-D3(BJ)": 10.27, "r²SCAN-D4": 10.48, "B2GP-PLYP-D3(BJ)": 10.42, "CCSD(T)": 10.41}, "agreement": "They agree on its sign, and span 0.32 eV (3% of ωB97M-V's).", "of_which_eV": {"zero-point": -0.07, "spin–orbit": -0.04}, "dissociation_energy_of_MoH2Cl4⁺_into_these_in_ωB97M-V_eV": 2.95}, {"dissociative ionisation": "e⁻ + MoH2Cl4 → MoH2Cl3 + Cl⁺ + 2 e⁻", "eV": {"ωB97M-V": 14.71, "PBE0-D3(BJ)": 14.89, "r²SCAN-D4": 15.18, "B2GP-PLYP-D3(BJ)": 14.96, "CCSD(T)": 14.84}, "agreement": "They agree on its sign, and span 0.47 eV (3% of ωB97M-V's).", "of_which_eV": {"zero-point": -0.12, "spin–orbit": -0.01}, "dissociation_energy_of_MoH2Cl4⁺_into_these_in_ωB97M-V_eV": 7.49}, {"dissociative attachment": "e⁻ + MoH2Cl4 → MoH2Cl3⁻ + Cl", "eV": {"ωB97M-V": -0.98, "PBE0-D3(BJ)": -0.65, "r²SCAN-D4": -0.36, "B2GP-PLYP-D3(BJ)": -0.46, "CCSD(T)": -0.71}, "agreement": "They agree on its sign, and span 0.62 eV (63% of ωB97M-V's).", "of_which_eV": {"zero-point": -0.14, "spin–orbit": -0.04}, "dissociation_energy_of_MoH2Cl4⁻_into_these_in_ωB97M-V_eV": 3.38}, {"dissociative attachment": "e⁻ + MoH2Cl4 → MoH2Cl3 + Cl⁻", "eV": {"ωB97M-V": -1.86, "PBE0-D3(BJ)": -1.6, "r²SCAN-D4": -1.42, "B2GP-PLYP-D3(BJ)": -1.44, "CCSD(T)": -1.59}, "agreement": "They agree on its sign, and span 0.44 eV (24% of ωB97M-V's).", "of_which_eV": {"zero-point": -0.12, "spin–orbit": 0.0}, "dissociation_energy_of_MoH2Cl4⁻_into_these_in_ωB97M-V_eV": 2.5}, {"ion pair": "e⁻ + MoH2Cl4 → MoH2Cl3⁺ (rearranged) + Cl⁻ + e⁻", "eV": {"ωB97M-V": 6.58, "PBE0-D3(BJ)": 6.75, "r²SCAN-D4": 6.91, "B2GP-PLYP-D3(BJ)": 6.91, "CCSD(T)": 6.89}, "agreement": "They agree on its sign, and span 0.33 eV (5% of ωB97M-V's).", "of_which_eV": {"zero-point": -0.07, "spin–orbit": 0.0}}]}], "notes": ["In ωB97M-V the lowest dissociative ionisation here is e⁻ + MoH2Cl4 → MoHCl4⁺ (rearranged) + H + 2 e⁻, at 9.48 eV. It's the lowest in the other methods too.", "Of the thresholds given, the lowest whose ion keeps its own bonds is e⁻ + MoH2Cl4 → MoH2Cl3 + Cl⁺ + 2 e⁻, at 14.71 eV.", "In ωB97M-V the lowest dissociative attachment here is e⁻ + MoH2Cl4 → MoHCl4⁻ + H, at -2.27 eV. It's the lowest in the other methods too."]}, "structures": [{"species": "MoH2Cl4", "spin": "singlet", "starts_relaxed": {"by the learned potential": 16, "by DFT": 5}, "in_ωB97X-D3(BJ)": {"parts": [{"part": "Mo", "count": 1, "Hirshfeld_charge_e": 0.63}, {"part": "H", "count": 2, "distances_Å": {"Mo–H": 1.621}, "Hirshfeld_charge_e": -0.02}, {"part": "Cl", "count": 2, "distances_Å": {"Mo–Cl": 2.236}, "Hirshfeld_charge_e": -0.11}, {"part": "Cl", "count": 2, "distances_Å": {"Mo–Cl": 2.282}, "Hirshfeld_charge_e": -0.19}], "angles_degrees": {"Cl–Mo–Cl": [94, 144, 157], "Cl–Mo–H": [80, 137], "H–Mo–H": [57]}, "zero_point_energy_eV": 0.605, "harmonic_wavenumbers_cm⁻¹": "94 110 137 146 161 360 407 412 417 542 780 831 992 2175 2196", "atoms_Å": "Mo 0.000 0.000 0.000; H -0.271 -1.158 -1.102; H -0.713 -1.409 0.363; Cl 1.804 -1.279 0.327; Cl 0.867 0.992 -1.863; Cl -0.372 0.291 2.232; Cl -2.112 0.478 -0.556"}}, {"species": "MoH2Cl4⁺", "spin": "doublet", "⟨S²⟩_in_ωB97M-V": 0.76, "starts_relaxed": {"by the learned potential": 20, "by DFT": 9}, "in_ωB97X-D3(BJ)": {"parts": [{"part": "Mo", "count": 1, "Hirshfeld_charge_e": 0.77, "Hirshfeld_spin": 0.73}, {"part": "H", "count": 2, "distances_Å": {"Mo–H": 3.338}, "Hirshfeld_charge_e": 0.01, "Hirshfeld_spin": 0.0}, {"part": "Cl", "count": 4, "distances_Å": {"Mo–Cl": 2.154}, "Hirshfeld_charge_e": 0.06, "Hirshfeld_spin": 0.06}], "angles_degrees": {"Cl–Mo–Cl": [106, 108, 109, 111, 116], "Cl–Mo–H": [66, 69, 70, 75, 79, 170, 177], "H–Mo–H": [13]}, "zero_point_energy_eV": 0.49, "harmonic_wavenumbers_cm⁻¹": "53 78 108 125 138 140 144 169 204 334 466 499 524 528 4390", "atoms_Å": "Mo 0.000 0.000 0.000; H -1.765 -2.778 0.557; H -1.171 -2.985 0.957; Cl 1.206 -1.597 -0.797; Cl 1.052 1.830 -0.428; Cl -0.327 -0.032 2.129; Cl -1.915 -0.032 -0.989"}}, {"species": "MoH2Cl4⁻", "spin": "doublet", "⟨S²⟩_in_ωB97M-V": 0.75, "starts_relaxed": {"by the learned potential": 20, "by DFT": 9}, "in_ωB97X-D3(BJ)": {"parts": [{"part": "Mo", "count": 1, "Hirshfeld_charge_e": 0.39, "Hirshfeld_spin": 0.82}, {"part": "H", "count": 1, "distances_Å": {"Mo–H": 1.845}, "Hirshfeld_charge_e": 0.0, "Hirshfeld_spin": 0.01}, {"part": "H", "count": 1, "distances_Å": {"Mo–H": 1.827}, "Hirshfeld_charge_e": 0.0, "Hirshfeld_spin": 0.01}, {"part": "Cl", "count": 2, "distances_Å": {"Mo–Cl": 2.312}, "Hirshfeld_charge_e": -0.32, "Hirshfeld_spin": 0.06}, {"part": "Cl", "count": 1, "distances_Å": {"Mo–Cl": 2.33}, "Hirshfeld_charge_e": -0.34, "Hirshfeld_spin": 0.01}, {"part": "Cl", "count": 1, "distances_Å": {"Mo–Cl": 2.371}, "Hirshfeld_charge_e": -0.41, "Hirshfeld_spin": 0.05}], "angles_degrees": {"Cl–Mo–Cl": [93, 95, 113, 115, 130], "Cl–Mo–H": [76, 78, 79, 88, 91, 102, 164, 170], "H–Mo–H": [26]}, "zero_point_energy_eV": 0.574, "harmonic_wavenumbers_cm⁻¹": "31 79 120 124 132 317 338 351 384 423 532 671 913 1711 3131", "atoms_Å": "Mo 0.000 0.000 0.000; H -1.103 -1.445 0.318; H -0.774 -1.269 1.063; Cl 1.791 -1.408 0.394; Cl -1.085 -0.321 -2.037; Cl 1.316 1.793 -0.819; Cl -1.232 1.298 1.466"}}], "notes_on_the_results": {"doubts": ["ωB97M-V is 0.37 eV from CCSD(T) for e⁻ + MoH2Cl4 → MoHCl4⁺ (rearranged) + H⁻ + e⁻ (and over 0.35 eV for the adiabatic electron affinity), so the main value is unsure.", "CCSD(T) is unsure, since its triples move it by 0.76 eV for e⁻ + MoH2Cl4 → MoH2Cl3⁻ + Cl (and over 0.6 eV for 1 more threshold).", "In ωB97M-V the neutral is 0.92 eV lower at the anion's structure than at its own, so it has a lower form."]}, "run_times": ["search over shapes, conformers and spins, with the learned potential OrbMol-v2, 2 runs (6 to 7 atoms): 15 to 19 s each on 4 vCPUs (AMD EPYC, Intel Xeon).", "ωB97X-D3(BJ) relaxations of a neutral species, with its vibrations, and its single points in four functionals and with spin–orbit coupling, and its ions at that structure, its Hartree–Fock orbitals and its dipole in small fields, in PySCF, 2 runs (6 to 7 atoms): 723 to 1,069 s each on 8 vCPUs (AMD EPYC).", "CCSD(T) in a quadruple-zeta basis, in PySCF, 18 runs (6 to 7 atoms): 247 to 8,010 s each on 16 vCPUs (AMD EPYC, Intel Xeon).", "search over the ions' shapes, conformers and spins, with the learned potential OrbMol-v2, 3 runs (6 to 7 atoms): 24 to 38 s each on 4 vCPUs (AMD EPYC, Intel Xeon).", "ωB97X-D3(BJ) relaxations of a cation, with its vibrations, and its single points in four functionals and with spin–orbit coupling, in PySCF, 2 runs (6 to 7 atoms): 1,225 to 1,251 s each on 8 vCPUs (AMD EPYC).", "ωB97X-D3(BJ) relaxations of an anion, with its vibrations, and its single points in four functionals and with spin–orbit coupling, in PySCF, 2 runs (6 to 7 atoms): 1,754 to 1,832 s each on 8 vCPUs (AMD EPYC).", "ωB97X-D3(BJ) relaxations of a neutral species, with its vibrations, and its single points in four functionals and with spin–orbit coupling, and its ions at that structure, its Hartree–Fock orbitals and its dipole in small fields, in PySCF, 3 runs (1 to 6 atoms): 6 to 1,195 s each on 4 vCPUs (AMD EPYC).", "CCSD(T) in a quadruple-zeta basis, in PySCF, 6 runs (1 atoms): 4 to 10 s each on 4 vCPUs (AMD EPYC).", "ωB97X-D3(BJ) relaxations of a cation, with its vibrations, and its single points in four functionals and with spin–orbit coupling, in PySCF, 3 runs (1 to 6 atoms): 4 to 1,352 s each on 4 vCPUs (AMD EPYC, Intel Xeon).", "ωB97X-D3(BJ) relaxations of an anion, with its vibrations, and its single points in four functionals and with spin–orbit coupling, in PySCF, 3 runs (1 to 6 atoms): 4 to 2,026 s each on 4 vCPUs (AMD EPYC, Intel Xeon)."]}